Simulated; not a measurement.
{"formula": "MnPaGe2O8", "space_group": "I-4m2", "property": "plasma frequency and Fermi velocity", "method": {"name": "r²SCAN+U (U = 1.7 eV on Mn)", "program": "The DFT code and BoltzTraP2 26.3.1", "known_error": "In our tests on 28 metals, its plasma frequencies missed the measured ones by 13% in the median and were mostly too high, most of all in the magnets Fe and FeSn, at 1.7 and 2.6 times the measured."}, "notes": ["BoltzTraP2 interpolated the bands from 876 irreducible k-points. The sums over the Fermi surface are at 300 K, without spin–orbit coupling. The plasma frequency is Drude's, unscreened. All electrons are taken to have one mean free path λ, which isn't calculated. Correlations that make electrons heavier are left out.", "In reality an actinide's 5f bands are much changed by spin–orbit coupling and by correlation, which are left out, so these figures are only a rough guide wherever those bands reach the Fermi level.", "These figures depend on the U, and this method can leave a real Mott insulator metallic.", "These are the figures of the magnetic order that is given, and can change much with that order.", "The remaining notes are on the crystal's structure and ground state.", "Few compounds of Pa have been made, so a missing competing phase is likelier than usual.", "r²SCAN+U can choose the wrong magnetic order, or give one to a crystal that really has none."], "caution": "Some of these results are doubtful; see the notes after them.", "structure": {"cell": {"a": 6.697, "c": 6.538}, "sites": [["Mn", "2a", 0, 0, 0], ["Pa", "2c", 0, 0.5, 0.25], ["Ge", "2b", 0, 0, 0.5], ["Ge", "2d", 0, 0.5, 0.75], ["O", "8i", 0.1895, 0, 0.6791], ["O", "8i", 0.3043, 0, 0.0658]], "relaxed_in": "r²SCAN+U (U = 1.7 eV on Mn)", "starting_structure": "a calculated one from the Alexandria database"}, "values": {"plasma_frequency_eV": 0.45, "rms_fermi_velocity_1e5_m_per_s": 1.61, "resistivity_times_mean_free_path_1e-16_ohm_m2": 479, "lowest_plasma_frequency_eV": 0.23, "highest_plasma_frequency_eV": 0.53, "resistivity_times_mean_free_path_along_best_axis_1e-16_ohm_m2": 363, "resistivity_times_mean_free_path_along_worst_axis_1e-16_ohm_m2": null, "spin_polarisation_of_current_percent": 88}, "ground_state": {"method": "r²SCAN+U", "program": "dft", "energy_above_hull_meV_per_atom": 160, "magnetic_order": "ferromagnetic", "kind_of_order_is_decided_in_this_method": false}, "notes_on_the_results": {"notes": ["The plasma frequency is 0.53 eV in the ab plane and 0.23 along c, with a root mean square of 0.45.", "The resistivity times λ is 363 × 10⁻¹⁶ Ω m² in the ab plane and 1300 along c, with a harmonic mean of 479. A product of over 999 isn't given as a value, since it is only rough, and the k-mesh's noise can make it far too low.", "The mean plasma frequency is 0.44 eV for the majority spin and 0.11 eV for the minority spin, which add in squares. In these sums the two spins have 0.03 and 0.01 states per eV and atom, with root-mean-square velocities of 1.72 and 0.94 × 10⁵ m/s. With one relaxation time, the current's spin polarisation is 88%, in favour of the majority spin.", "In this method it has few carriers, whose number rests on a slight overlap of the bands, so these figures are only rough.", "The remaining notes are on the crystal's structure and ground state.", "The Mn ions lie on a symmetry axis and, by a rough count from the net moment, may have their d level partly filled, and no run started from a Jahn–Teller distortion that alternates from ion to ion. So r²SCAN+U could have missed a gap that needs such a distortion, or an order of the orbitals or charges.", "The crystal comes out as a metal with its U, which suits insulators: a U favours moments, and an order of charges or orbitals that would open a gap can be missed.", "Spin–orbit coupling takes the ground state's density of states at the Fermi level from 0.05 to 0.00 per eV per atom."]}, "run_times": {"this_property": ["r²SCAN+U single point with band energies, 8 runs (12 atoms, 1,024 k-points, spin-polarised): from 40 s (bands at 59 k-points) to 80 s (bands at 320 k-points) on 16 vCPUs, summing to 8.4 min.", "BoltzTraP2, band interpolation and Boltzmann transport, 4 runs (12 atoms, 8 bands): from 4 s (59 irreducible k-points) to 9 s (876 irreducible k-points) on 4 vCPUs (Intel Xeon), summing to 24 s.", "Together these used 2.3 vCPU-hours."]}}